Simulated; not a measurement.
{"property": "adsorption energy", "adsorbate": "Zr(NEtMe)4", "adsorbate_name": "tetrakis(ethylmethylamido)zirconium", "adsorbate_formula": "C12H32N4Zr", "surface": "a free monolayer of h-BN", "series": ["Adsorption of compounds of Zr on a free monolayer of h-BN, changing the ligands", "Adsorption of Zr(NEtMe)4 on layered materials, changing the material"], "definition": "The energy of the slab with one adsorbate, less those of the relaxed clean slab and the free adsorbate, so that a negative one means binding. It has no zero-point, thermal or spin–orbit term.", "method": "Plane-wave PAW DFT, with a dipole correction and Gaussian smearing of 0.01 eV, extrapolated to none. r²SCAN+rVV10 relaxed the slabs at a cutoff of 570 eV with the Γ point. rev-vdW-DF2, RPBE-D3, HSE06-D3 and ωB97M-V are self-consistent single points on those structures, at 510 eV (570 for ωB97M-V). D3 is the dftd3 library's, with zero damping for RPBE and Becke–Johnson damping for HSE06. The free adsorbate is in a box, at Γ, relaxed from a conformer that the learned potential OrbMol chose. The DFT code's cutoffs are the middle of a smooth edge, and its single points have its search for lower electronic states. The slab's runs have no spin, and that with the adsorbate was tested for a magnetic state.", "slab": "The sheet has the bulk crystal's lattice, and one atom is held so that it can't drift. Its cell has 25 B and 25 N, and one adsorbate on one side, which is 0.74 per nm².", "search": "The learned potential PET-MAD with D3 and another learned potential proposed poses from 240 starts and 48 further moves. DFT took a few steps in 10 trials, and went on to relax 4. The search was for the whole molecule, and didn't look for its reactions, whose products may lie much lower. Starts were put in contact, so a barrier may lie between the gas and a structure here.", "known_errors": "Against 9 measured energies of hydrocarbons, N₂ and CO on graphite or graphene, r²SCAN+rVV10 passed our check. It missed them by 0.01 eV on average (3% of their mean), and changes between like cases by 0.02 eV (7%). The other methods' errors in the energies were 6% in rev-vdW-DF2 and 6% in RPBE-D3. None of those adsorbates had Zr, so this case counts as unchecked. In 76 adsorptions of molecules on silicon and, less often, its oxide and nitride, mostly weak ones, the mean differences from our values corrected to CCSD(T) were 8% (0.05 eV) for r²SCAN+rVV10, 10% for rev-vdW-DF2, 12% for ωB97M-V, 15% for RPBE-D3 and 17% for HSE06-D3. In 70 random cases, two searches that were at least as thorough as this one differed by over 0.05 eV in five (by up to 1.2 eV, or about 50%), and in a sixth only one of them found a minimum with the molecule whole. So a lower structure is missed in a few per cent or more. In 25 cases, 1.3 to 2 times the area moved the energy by 0.02 eV on average (1%), and 0.19 at most. In 27 cases on nine crystalline faces, a slab half as thick again moved it by 0.01 eV on average (1%) and 0.08 at most, but on rutile TiO₂(110) the thickness moved it by up to 0.3 eV (12%).", "adsorption_energy_eV": {"r²SCAN+rVV10": -0.79, "rev-vdW-DF2": -0.76, "RPBE-D3": -0.8, "HSE06-D3": -0.89, "ωB97M-V": -0.97}, "agreement": "The 5 functionals agree on the sign. They span 0.21 eV, or 27% of r²SCAN+rVV10's value.", "log10_of_the_desorption_rate_per_s": {"about": "Only an estimate, which takes the binding energy for the barrier. Its prefactor of 1e16 per second is assumed, and could be off by two or three powers of ten. Each 0.1 eV of error in the energy is about another, and r²SCAN+rVV10 mostly binds too strongly, so the true rate is probably higher, and may lie outside the range. A reaction may come first.", "150 °C": {"r²SCAN+rVV10": 7, "range_over_the_functionals": [4, 7]}, "300 °C": {"r²SCAN+rVV10": 9, "range_over_the_functionals": [7, 9]}}, "in_r²SCAN+rVV10": {"geometry": {"about": "A bond here is a distance within 0.4 Å of the sum of two covalent radii, or 0.3 Å with H.", "binding": "No atom of it is within bonding distance of the surface, and it has no ordinary hydrogen bond.", "pair_that_comes_nearest_to_a_bond_ang": {"adsorbate H to surface B": 2.71}, "height_of_its_lowest_C_over_the_outermost_B_and_N_ang": 3.3, "its_most_changed_bonds_free_and_adsorbed_ang": {"Zr–N": [[2.063, 2.052], [2.076, 2.086], [2.054, 2.05], [2.072, 2.075]], "C–H": [[1.095, 1.105], [1.101, 1.091], [1.091, 1.1], [1.101, 1.094]]}, "largest_move_in_the_slab_but_for_H_ang": {"N": 0.04}, "shortest_distance_to_its_periodic_images_ang": 3.83}, "parts_of_the_energy_eV": {"straining_the_slab": 0.01, "straining_the_adsorbate": 0.12, "between_its_periodic_images_without_the_slab": -0.03, "joining_the_two_in_those_shapes": -0.89}, "rVV10's_term_within_the_whole_eV": -0.64, "bader_charges_e": {"net_on_the_adsorbate's_atoms": 0.0}, "dipole_of_the_free_adsorbate_debye": 0.41, "shift_of_the_vacuum_level_on_adsorption_eV": -0.02, "structure": {"about": "In Å, from the slab's nearest atom, with z along the outward normal.", "cell_ang": [[12.503, 0.0, 0.0], [-6.251, 10.828, 0.0], [0.0, 0.0, 24.0]], "adsorbate": ["Zr 0.48 -2.84 4.48", "C 3.59 -2.31 7.19", "C 2.40 -3.25 6.98", "N 1.25 -2.62 6.37", "C 0.59 -1.64 7.23", "H 3.90 -1.87 6.25", "H 3.35 -1.50 7.89", "H 4.44 -2.86 7.61", "H 2.11 -3.69 7.95", "H 2.71 -4.08 6.34", "H -0.31 -1.26 6.75", "H 0.29 -2.09 8.19", "H 1.22 -0.77 7.45", "C -3.48 -3.32 3.54", "C -2.08 -3.93 3.49", "N -1.32 -3.80 4.71", "C -1.88 -4.51 5.84", "H -3.43 -2.26 3.81", "H -4.10 -3.83 4.27", "H -3.97 -3.40 2.56", "H -2.17 -5.00 3.20", "H -1.51 -3.46 2.67", "H -2.85 -4.09 6.17", "H -1.20 -4.46 6.69", "H -2.05 -5.57 5.60", "C -1.82 0.33 4.47", "C -1.05 -0.33 3.32", "N 0.23 -0.92 3.72", "C 1.28 0.08 3.79", "H -1.22 1.09 4.96", "H -2.11 -0.42 5.21", "H -2.73 0.81 4.10", "H -1.68 -1.10 2.87", "H -0.88 0.42 2.53", "H 1.01 0.93 4.44", "H 1.53 0.48 2.80", "H 2.19 -0.36 4.21", "C 0.82 -6.20 3.51", "C 2.13 -5.44 3.45", "N 1.97 -4.01 3.64", "C 3.23 -3.32 3.47", "H 0.99 -7.26 3.32", "H 0.12 -5.83 2.75", "H 0.34 -6.10 4.49", "H 2.62 -5.63 2.48", "H 2.83 -5.84 4.21", "H 3.67 -3.48 2.48", "H 3.98 -3.65 4.21", "H 3.11 -2.24 3.60"], "nearest_atoms_of_the_slab": ["B 0.00 0.00 0.00", "B 3.75 -2.16 0.02", "N 3.75 -5.05 0.00", "N 2.50 -2.88 0.01", "B 2.50 -4.33 0.00", "N -5.00 -2.89 0.01", "N -1.25 -0.72 -0.03", "B -3.75 -2.16 0.01", "B 3.75 -6.49 0.01", "N 0.00 1.45 0.01", "N 5.00 -2.89 0.01", "N 1.25 -5.05 0.01", "N -2.50 -2.89 0.01", "B -5.00 -4.33 0.02", "N 2.50 -7.22 0.02", "B 5.00 -4.33 0.01", "B 1.25 -6.49 0.02", "B -2.50 -4.33 0.03", "B 2.50 0.00 0.04", "B -1.25 -2.16 0.00", "N -3.75 -5.05 0.04", "B -2.50 0.00 0.00", "N 1.25 -0.72 0.02", "N 0.00 -7.22 0.04", "N 2.50 1.45 0.05", "B -1.25 2.17 0.02", "N -1.25 -5.05 0.03", "N 0.00 -2.89 0.02"]}}, "orbital_levels_from_the_vacuum_eV": {"about": "A thin slab's edges differ from a thick crystal's, and may be those of either face. An empty level within 1.2 eV of the vacuum is left out.", "r²SCAN+rVV10": {"clean_slab_over_the_whole_zone": {"highest_filled": -6.03}, "free_adsorbate": {"highest_filled": -4.65}, "clean_slab_on_the_mesh": {"highest_filled": -6.44}, "with_the_adsorbate_on_the_mesh": {"highest_filled": -4.59, "shares_of_those_on_the_adsorbate": [0.99]}}, "HSE06": {"clean_slab_over_the_whole_zone": {"highest_filled": -6.57}, "free_adsorbate": {"highest_filled": -5.28}, "clean_slab_on_the_mesh": {"highest_filled": -7.0}, "with_the_adsorbate_on_the_mesh": {"highest_filled": -5.21, "shares_of_those_on_the_adsorbate": [0.99]}}}, "runs_below": "They are those on the slab with its adsorbate, and any that ran out of memory. The references' had like inputs, and are left out with their warnings. The first steps were stopped after six on purpose, which the DFT code can call a failure.", "run_times": ["relaxations with a learned potential, and not DFT (99 atoms): 23 s on one shared H100.", "search for poses with the learned potential PET-MAD-S 1.6.0 and D3 (99 atoms): 1,706 s on 16 vCPUs (AMD EPYC).", "r²SCAN+rVV10 first steps from several poses in the DFT code, 3 runs (99 atoms): 202 to 400 s each on 8 vCPUs (Intel Xeon).", "r²SCAN+rVV10 relaxation, 4 runs (99 atoms): 85 to 108 s each on 8 vCPUs (AMD EPYC).", "r²SCAN+rVV10 single point, 2 runs (99 atoms): 114 to 289 s each on 8 vCPUs (AMD EPYC, Intel Xeon).", "rev-vdW-DF2 and RPBE single points (99 atoms): 53 s on 8 vCPUs (Intel Xeon).", "HSE06 single point (99 atoms): 193 s on 8 vCPUs (Intel Xeon).", "ωB97M-V single point (99 atoms): 830 s on 8 vCPUs (Intel Xeon)."]}